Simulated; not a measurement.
{"formula": "Ti4CuC2S", "space_group": "P-6m2", "property": "a calculation that gave no result", "of": {"calculation": "magnetocrystalline anisotropy", "settings": {"functional": "r2SCAN", "self-consistent": false}}, "method": {"name": "magnetocrystalline anisotropy, for the crystal as relaxed in r²SCAN", "program": "dft"}, "caution": "The crystal's structure or ground state is in some doubt; see the notes after the results.", "structure": {"cell": {"a": 3.125, "c": 12.021}, "sites": [["Ti", "2g", 0, 0, 0.3583], ["Ti", "2h", "1/3", "2/3", 0.1681], ["Cu", "1a", 0, 0, 0], ["C", "2i", "2/3", "1/3", 0.2616], ["S", "1d", "1/3", "2/3", 0.5]], "relaxed_in": "r²SCAN", "starting_structure": "a calculated one from the Open Quantum Materials Database"}, "ground_state": {"method": "r²SCAN", "program": "dft", "energy_above_hull_meV_per_atom": 91, "magnetic_order": "ferromagnetic", "kind_of_order_is_decided_in_this_method": false}, "notes_on_the_results": {"notes": ["The anisotropy is not settled, since the spins' response to spin–orbit coupling could not be solved.", "The remaining notes are on the crystal's structure and ground state.", "The magnetic order is undecided, since a rougher run with opposed spins, which are slight within the atomic spheres, ended near or below parallel spins and wasn't followed up. DFT often gives a metal weak moments that the real one lacks, so this one's may not be real."]}, "run_times": {"this_calculation": ["r²SCAN single point with force-theorem magnetic anisotropy, stopped by an error (8 atoms, 432 k-points, spin-polarised): 22 s on 16 vCPUs (Intel Xeon)."]}}